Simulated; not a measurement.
{"formula": "MnCrSbF6", "space_group": "C2/c", "property": "Mössbauer parameters", "of": {"nucleus": "121Sb"}, "method": {"name": "r²SCAN", "program": "dft", "known_error": "In our tests its isomer shifts missed 16 measured ones by 0.5 mm/s on average, and its quadrupole couplings missed 83 measured ones of various elements, three of them Sb's, by 10% in the median."}, "notes": ["The parameters are for atoms at rest. Velocities are for the γ ray of 37.13 keV. They are calculated without the U, on the structure and in the magnetic order that r²SCAN+U gave. The coupling is eQVzz, for the ground level's tabulated quadrupole moment Q of −543 mb (Stone, IAEA, INDC(NDS)-0833, 2021).", "The hyperfine field rests on the calculated magnetic order, leaves out its orbital and dipolar parts, and isn't given as a value. At Sb in Pd₂MnSb it was 15% too large (Phys. Rev. C 13, OSTI 7362589).", "The isomer shift is against InSb, from the density at the nucleus by a straight line that is fitted to the measured shifts of 16 sites. In our tests that line put InSb itself at +0.47 mm/s, and not at zero. How well it ranks similar crystals hasn't been tested.", "Spin–orbit coupling is left out, which can move the gradients at and beside Sb. In our tests it moved some heavy elements' by next to nothing, and Bi's in Bi₂Se₃ by over half.", "The gradients are those of the magnetic state, whose order, uneven filling of the orbitals or slight distortion can give a site a gradient or an asymmetry that the structure's symmetry forbids.", "A range runs over a site's atoms, which the magnetic state makes differ.", "The remaining notes are on the crystal's structure and ground state.", "In our tests on five chlorides and bromides, the gap in r²SCAN with a U was up to 1.5 eV too narrow. We have tested no fluoride, whose gap may be several eV too narrow.", "r²SCAN+U can choose the wrong magnetic order, or give one to a crystal that really has none.", "With a U, an order of the d orbitals can distort a crystal far more than it really does."], "caution": "The crystal's structure or ground state is in some doubt; see the notes after the results.", "structure": {"cell": {"a": 6.054, "b": 9.086, "c": 10.884, "beta": 101.6}, "sites": [["Mn", "4e", 0, 0.3408, 0.25], ["Cr", "4e", 0, 0.6807, 0.25], ["Sb", "4a", 0, 0, 0], ["F", "8f", 0.0865, 0.4794, 0.6512], ["F", "8f", 0.1024, 0.1837, 0.1323], ["F", "8f", 0.1389, 0.1649, 0.654]], "relaxed_in": "r²SCAN+U (U = 1.7 eV on Mn and 1 eV on Cr)", "starting_structure": "a calculated one from the Alexandria database"}, "values": {"sites": {"Sb": {"isomer_shift_mm_per_s": {"from": -9.12, "to": -9.11}, "quadrupole_coupling_mm_per_s": 35.98, "Vzz_1e21_V_per_m2": -82.1, "asymmetry": 0.16, "Vzz_axis": "at 88° to its shortest bond (to F)", "contact_hyperfine_field_T": null}}}, "ground_state": {"method": "r²SCAN+U", "program": "dft", "energy_above_hull_meV_per_atom": 306, "magnetic_order": "antiferromagnetic"}, "notes_on_the_results": {"notes": ["At Sb the calculation gives a contact hyperfine field of size 48.2 to 53.2 T.", "By Löwdin's projections, Sb's valence shell holds 1.96 s and 1.83 p electrons, of which the p orbital along the axis of Vzz holds 1.08 electrons, and the two across it 0.38 each on average. These counts move charge from anions to cations, so they compare only between sites with like neighbours, and to about 0.03 electron. In our tests such counts followed large changes of a gradient, but not always those of about 10%. In a few test crystals an s electron was worth about −19 mm/s of shift, and a p electron +1.", "The remaining notes are on the crystal's structure and ground state.", "The crystal's relaxation began in space group P-31c with 18 atoms in the primitive cell, and didn't keep that symmetry.", "Started from a learned potential's guess instead, DFT relaxes the crystal into another form, with space group C2/c and 16.65 Å³ per atom, which is 9 meV per atom lower.", "Another structure of this formula, one from Alexandria in space group C2/c too but with its atoms arranged differently, lies 9 meV per atom below the crystal.", "The electrons with a U may settle in several states, and this is the lowest that a search found in this cell."]}, "run_times": {"this_property": ["r²SCAN single point, 3 runs (36 atoms, spin-polarised): from 53 s (20 k-points) to 2.2 min (72 k-points) on 16 vCPUs (AMD EPYC), summing to 5.1 min.", "r²SCAN single point with electric field gradients (36 atoms, 72 k-points, spin-polarised): 96 s on 16 vCPUs (AMD EPYC).", "Together these used 1.8 vCPU-hours."]}}